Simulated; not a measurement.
{"formula": "La2Pd4SnSi3", "space_group": "P-4m2", "property": "orbital make-up of the electronic states", "method": {"name": "r²SCAN, with Löwdin's projections of the states", "program": "our DFT code", "known_error": "In our tests on 61 crystals, our DFT code and VASP agreed within 0.05 eV on a centre and 1 point on a share nine times in ten, but another choice of orbitals often changes a share by 10 to 60% of itself, and typically moves a centre by 0.1 eV, or by 0.3 for an early metal's d and 0.7 for a metal's p."}, "notes": ["Our DFT code projects the states on free atoms' orbitals, made orthogonal by Löwdin's method, and our own script averages over energy, so counts and shares are approximate.", "A shell's centre is the mean energy of the middle 80% of its filled states, over all its element's atoms, and its marks are the means around their 10% and 90% points. Its count includes its share of the bonds, so a formally empty shell has one too.", "Energies are from the Fermi level, and states are counted down to −12 eV, or −17 for La 5d, Sn 5s, Sn 5p and Si 3p. A shell may have gaps between its marks, so its centre is a mean and needn't be a level. Weight in a distant band can pull a mark far out, and the centre too.", "Densities of states are of both spins, and are converged to about 5%, except beside narrow peaks and in dips. Those at the Fermi level are averaged over about 0.1 eV, so beside a steep edge they take in its tail.", "The rest of the states lies in shells that aren't named, such as most elements' outer s, or in no orbital, as between the atoms. Most metals' empty p shells aren't projected on, so their neighbours' counts and shares take in part of that weight.", "The d shell of La is wide enough to take in part of the neighbours' states, so its weight in the filled states and at the Fermi level can be too high.", "The f shell of La is empty in the free atom, so its count is mixed in from other states, and its weight in the filled states and at the Fermi level depends much on the projection.", "These states are calculated without spin–orbit coupling, which would split Sn 5p."], "values": {"filled_shells": {"La 5d": {"electrons_per_atom": 2.1, "centre_eV": -2.55, "lower_mark_eV": -7.3, "upper_mark_eV": -0.3}, "La 4f": {"electrons_per_atom": 0.2, "centre_eV": -2.11, "lower_mark_eV": -5.3, "upper_mark_eV": -0.2}, "Pd 4d": {"electrons_per_atom": 9.2, "centre_eV": -3.79, "lower_mark_eV": -5.3, "upper_mark_eV": -2.1}, "Sn 5s": {"electrons_per_atom": 1.3, "centre_eV": -7.86, "lower_mark_eV": -10.2, "upper_mark_eV": -2.1}, "Sn 5p": {"electrons_per_atom": 2.6, "centre_eV": -3.38, "lower_mark_eV": -7.3, "upper_mark_eV": -0.7}, "Si 3p": {"electrons_per_atom": 2.8, "centre_eV": -3.15, "lower_mark_eV": -5.6, "upper_mark_eV": -0.5}}, "states_at_the_fermi_level_per_eV_per_atom": 0.56, "mean_states_per_eV_per_atom_in_ranges_from_the_fermi_level": {"−1.5 to 0 eV": 0.55, "−0.3 to 0 eV": 0.5, "0 to 0.3 eV": 0.5, "0 to 1.5 eV": 0.39}, "shares_at_the_fermi_level_percent": {"La 5d": 29, "Si 3p": 29, "Pd 4d": 22, "Sn 5p": 6, "La 4f": 3, "Sn 5s": 1, "the rest": 9}, "states_at_the_fermi_level_per_eV_per_atom_of_its_element": {"La 5d": 0.82, "La 4f": 0.096, "Pd 4d": 0.3, "Sn 5s": 0.078, "Sn 5p": 0.33, "Si 3p": 0.54}}, "structure": {"cell": {"a": 4.334, "c": 10.341}, "sites": [["La", "2g", 0, 0.5, 0.2421], ["Pd", "1a", 0, 0, 0], ["Pd", "1b", 0.5, 0.5, 0], ["Pd", "2g", 0, 0.5, 0.6441], ["Sn", "1c", 0.5, 0.5, 0.5], ["Si", "1d", 0, 0, 0.5], ["Si", "2g", 0, 0.5, 0.8801]], "relaxed_in": "r²SCAN", "starting_structure": "a calculated one from the Alexandria database"}, "ground_state": {"method": "r²SCAN", "program": "our DFT code", "energy_above_hull_meV_per_atom": 47, "magnetic_order": "none"}, "notes_on_the_results": {"notes": ["Within 1.5 eV of the Fermi level the density of states, per eV and atom and averaged over about 0.1 eV, is highest (0.77) at −0.85 eV. It stays above half of that from −2.33 to +1.13 eV, which reaches beyond those 1.5 eV. Within 1.5 eV of the Fermi level it is lowest (0.14) at +1.45 eV."]}, "run_times": {"this_property": ["Our DFT code, r²SCAN single point with density of states (10 atoms, 256 k-points, 1,575-point k-mesh for the density of states): 18 s on 16 vCPUs (AMD EPYC)."]}}